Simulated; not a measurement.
{"formula": "Fe3PtP8", "space_group": "P2/m", "property": "electric field gradients and quadrupole couplings", "method": {"name": "r²SCAN", "program": "dft", "known_error": "In our tests on 74 crystals, none a known magnet or with a U, 83 quadrupole couplings lay typically 10% from the measured ones, but small ones can be far off, and in four salts with nearly degenerate d orbitals Fe's Mössbauer splittings were mostly 1.6 to 3 times too large."}, "notes": ["The gradients are for atoms at rest. Vzz is the tensor's principal value of largest size. A site's number counts its element's sites in the structure's order.", "Spin–orbit coupling is left out, which can move the gradients at and beside Pt. In our tests it moved some heavy elements' by next to nothing, and Bi's in Bi₂Se₃ by over half.", "The gradients are those of the magnetic state, whose order, uneven filling of the orbitals or slight distortion can give a site a gradient or an asymmetry that the structure's symmetry forbids. Where it makes a site's atoms differ, the largest is given.", "The remaining notes are on the crystal's structure and ground state.", "r²SCAN puts the magnetic metals Cr, Fe and Co too low in energy beside many of their compounds, so one that has been made can seem unstable, most of all where that element is among its competing phases.", "r²SCAN can give a metal moments that are too large, or that the real one lacks, and can choose the wrong order."], "caution": "Some of these results are doubtful; see the notes after them.", "structure": {"cell": {"a": 4.925, "b": 2.902, "c": 11.373, "beta": 90.12}, "sites": [["Fe", "1a", 0, 0, 0], ["Fe", "2n", 0.4956, 0.5, 0.7527], ["Pt", "1c", 0, 0, 0.5], ["P", "2m", 0.1755, 0, 0.6975], ["P", "2m", 0.1808, 0, 0.1816], ["P", "2n", 0.3252, 0.5, 0.9362], ["P", "2n", 0.3495, 0.5, 0.428]], "relaxed_in": "r²SCAN", "starting_structure": "a guess, made by putting other elements into a structure that a learned potential had relaxed, and scaling its cell"}, "values": {"sites": {"Fe1": {"Vzz_1e21_V_per_m2": 13.9, "asymmetry": 0.89, "Vzz_axis": "along b"}, "Fe2": {"Vzz_1e21_V_per_m2": 7.42, "asymmetry": 0.83, "Vzz_axis": "along b"}, "Pt": {"Vzz_1e21_V_per_m2": null}, "P1": {"Vzz_1e21_V_per_m2": -4.69, "asymmetry": 0.33}, "P2": {"Vzz_1e21_V_per_m2": -8.09, "asymmetry": 0.3}, "P3": {"Vzz_1e21_V_per_m2": -7.36, "asymmetry": 0.63}, "P4": {"Vzz_1e21_V_per_m2": -7.1, "asymmetry": 0.55}}}, "ground_state": {"method": "r²SCAN", "program": "dft", "energy_above_hull_meV_per_atom": 91, "magnetic_order": "antiferromagnetic", "kind_of_order_is_decided_in_this_method": false}, "notes_on_the_results": {"notes": ["In 10²¹ V/m², Vzz comes out as +15.3 (asymmetry 0.68) at Pt. That isn't given as a value, since it's what is left of large parts that cancel, on which our codes have disagreed.", "By Löwdin's projections, Fe1's d orbitals hold 7.04 electrons, and dxy + dx²−y² − (dxz + dyz)/2 − dz² is +0.33, with z along the axis of Vzz; Fe2's d orbitals hold 7.05 electrons, and dxy + dx²−y² − (dxz + dyz)/2 − dz² is +0.13, with z along the axis of Vzz. These counts move charge from anions to cations, so they compare only between sites with like neighbours, and to about 0.03 electron. A positive imbalance makes Vzz more positive, but uneven p orbitals, which aren't counted, often outweigh it.", "At P1, P2, P3 and P4, a coarser mesh of k-points may change the gradient by up to a quarter, or by 0.04 × 10²¹ V/m² where it is small.", "Where the asymmetry is near 1, Vzz's sign and axis say little.", "The remaining notes are on the crystal's structure and ground state.", "The magnetic order is undecided, since the lowest states are too close to rank with confidence."]}, "run_times": {"this_property": ["r²SCAN single point with electric field gradients, 2 runs (12 atoms, spin-polarised): 91 s (504 k-points) and 2.0 min (1,080 k-points) on 16 vCPUs (AMD EPYC).", "r²SCAN single point (12 atoms, 504 k-points, spin-polarised): 67 s on 16 vCPUs (AMD EPYC).", "Together these used 74 vCPU-minutes."]}}